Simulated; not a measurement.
{"formula": "Ce3CmZr4O14", "space_group": "R-3m", "property": "Bader charges", "method": {"name": "r²SCAN+U (U = 1 eV on Ce), with Bader's analysis of the density", "program": "our DFT code", "known_error": "In our tests on over 100 crystals, our DFT code's and VASP's mean charges of an element differed by 0.01 e in the median, and by about 0.3 e at most, in perchlorates, where our DFT code's match a calculation with all the electrons."}, "notes": ["A Bader charge is not an oxidation state: in a salt it's usually smaller, and in an alloy it also counts how the atoms share the space.", "Our own script averages the atoms' charges, and gives any maximum of the density on a bond between two like atoms of a non-metal or metalloid to those atoms.", "The values leave out spin–orbit coupling.", "The remaining notes are on the crystal's structure and ground state.", "Nearly all the compounds of Cm from which the hull is built are copies of like elements' compounds, so a missing competing phase is likelier than usual.", "In our tests on UO₂, CeO₂ and CeF₃, the gap in r²SCAN+U was about 1 to 3 eV too narrow (against the measured gaps in Chen and Kaltsoyannis, J. Phys. Chem. C 126, 11426, 2022; Lukens et al., Chemical Science, 2023; and Itoh et al., Journal of Luminescence, 2009).", "r²SCAN+U can choose the wrong magnetic order, or give one to a crystal that really has none."], "caution": "The crystal's structure or ground state is in some doubt; see the notes after the results.", "values": {"mean_charges_e": {"Ce": 2.16, "Cm": 2.16, "Zr": 2.68, "O": -1.38}, "mean_basin_volumes_Å3": {"Ce": 17.6, "Cm": 17.3, "Zr": 10.1, "O": 14.2}}, "structure": {"cell": {"a": 7.594, "c": 18.58}, "sites": [["Ce", "9d", 0.5, 0, 0.5], ["Cm", "3a", 0, 0, 0], ["Zr", "3b", 0, 0, 0.5], ["Zr", "9e", 0.5, 0, 0], ["O", "6c", 0, 0, 0.1241], ["O", "18h", 0.1387, 0.8613, 0.4443], ["O", "18h", 0.1396, 0.8604, 0.6943]], "relaxed_in": "r²SCAN+U (U = 1 eV on Ce)", "starting_structure": "a guess, made by putting other elements into another crystal's structure, with its cell estimated from like compounds, by learned potentials and a fit to DFT's volumes"}, "ground_state": {"method": "r²SCAN+U", "program": "our DFT code", "energy_above_hull_meV_per_atom": 0, "magnetic_order": "ferromagnetic", "kind_of_order_is_decided_in_this_method": false}, "notes_on_the_results": {"notes": ["The remaining notes are on the crystal's structure and ground state.", "The magnetic order is undecided, since the lowest states are too close to rank with confidence.", "The gap depends on the order: in r²SCAN+U and on the same k-points, another state, with opposed spins and no net moment, has a gap that is 0.06 eV wider."]}, "run_times": {"this_property": ["Our DFT code, r²SCAN+U single point with Bader charges (22 atoms, 128 k-points, spin-polarised): 3.3 min on 16 vCPUs (Intel Xeon)."]}}